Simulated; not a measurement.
{"formula": "Mg4Ta2O9", "space_group": "P-3c1", "property": "an insulator's quasiparticle gap, as photoemission measures it", "method": {"name": "a repeat of G₀W₀, starting from the crystal as relaxed in r²SCAN", "program": "VASP 6.6.1", "settings": {"start": "r²SCAN"}, "as_run": ["G₀W₀ was repeated only on a coarser k-mesh and with the smaller bases, with no estimate of the repeat's own error. The corrections for finer meshes and for the largest basis are our DFT code's in both results, and are unchecked."], "by_quantity": ["band gap, least direct gap: G₀W₀ from r²SCAN"], "the_first_calculation_in_general": "One step of many-body perturbation theory corrects a starting functional's band edges for screened exchange and correlation. Excitons, phonons and spin–orbit coupling, which usually lower absorption edges, are left out. Started from r²SCAN it averaged 0.1 eV above 24 simple solids' measured gaps, and started from HSE06 0.3, scattering by 0.2. From r²SCAN, shallow filled d levels left gaps too narrow, by 1.4 eV in CuCl and 0.5 in ZnO, probably partly because our basis is incomplete. Our DFT code calculates the quasiparticle levels. Our own scripts extrapolate them in plane waves and k-points, interpolate the corrections onto the crystal's denser bands, and for heavy atoms may estimate spin–orbit coupling from its effect in r²SCAN."}, "notes": ["VASP repeated G₀W₀ from r²SCAN on the ground state's structure, with its own PAW files, on 4 k-points. VASP also repeated the runs that extrapolate the basis, up to a cutoff of 165 eV in the screening, on a coarse mesh. The corrections for finer meshes and higher cutoffs are our DFT code's."], "caution": "Some of these results are doubtful; see the notes after them.", "values": {"band_gap_by_G₀W₀_from_r²SCAN_in_eV": 6.94, "least_direct_gap_by_G₀W₀_from_r²SCAN_in_eV": 6.94, "excess_of_the_least_direct_gap_over_the_band_gap_by_G₀W₀_from_r²SCAN_in_eV": 0}, "structure": {"cell": {"a": 5.155, "c": 14.029}, "sites": [["Mg", "4d", "1/3", "2/3", 0.0162], ["Mg", "4d", "1/3", "2/3", 0.3094], ["Ta", "4c", 0, 0, 0.1427], ["O", "6f", 0.2885, 0, 0.25], ["O", "12g", 0.0287, 0.3467, 0.9153]], "relaxed_in": "r²SCAN", "starting_structure": "a measured one from the Crystallography Open Database"}, "notes_on_the_results": {"notes": ["Band gap by G₀W₀: 6.94 eV with VASP's runs in place of those of our DFT code, against 6.94 from our DFT code alone.", "G₀W₀ was repeated only on a coarser k-mesh and with the smaller bases, with no estimate of the repeat's own error. The corrections for finer meshes and for the largest basis are our DFT code's in both results, and are unchecked."]}, "run_times": {"this_calculation": ["VASP, G₀W₀@r²SCAN quasiparticle energies with their ground state, 2 runs (30 atoms, 4 k-points): 6.3 min (912 bands, 105 eV screening cutoff) and 8.9 min (848 bands, 100 eV screening cutoff) on 16 vCPUs (AMD EPYC).", "VASP, G₀W₀@r²SCAN quasiparticle energies with their ground state (30 atoms, 4 k-points, 1,680 bands, 165 eV screening cutoff): 13 min on 60 vCPUs (AMD EPYC).", "Together these used 17 vCPU-hours."]}}